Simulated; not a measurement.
{"formula": "CaYAuS3", "space_group": "Cmcm", "property": "band gap under pressure", "method": {"name": "r²SCAN, from cells of slightly less and more volume with the shape and atoms relaxed, at 0 K", "program": "dft", "known_error": "In our tests of r²SCAN on nine mostly stiff crystals without moments, the gap's dE/d ln V was on average 1.0 eV from the measured one and its dE/dP 7 meV per GPa, though a soft crystal's error per GPa can be many times that."}, "notes": ["The slopes leave out spin–orbit coupling, which can change them.", "The remaining notes are on the crystal's structure and ground state.", "The gap in r²SCAN is typically 20 to 30% too narrow, by our tests."], "caution": "Some of these results are doubtful; see the notes after them.", "values": {"gap_slope_with_pressure_meV_per_GPa": 10.1, "gap_slope_with_log_volume_eV": -0.6, "least_direct_gap_slope_with_log_volume_eV": -0.6, "hydrostatic_bulk_modulus_GPa": 59.7}, "structure": {"cell": {"a": 3.908, "b": 12.927, "c": 10.347}, "sites": [["Ca", "4c", 0, 0.2416, 0.25], ["Y", "4a", 0, 0, 0], ["Au", "4c", 0, 0.5287, 0.25], ["S", "4c", 0, 0.9011, 0.25], ["S", "8f", 0, 0.3561, 0.5616]], "relaxed_in": "r²SCAN", "starting_structure": "a calculated one from the Open Quantum Materials Database"}, "ground_state": {"method": "r²SCAN", "program": "dft", "energy_above_hull_meV_per_atom": 138, "band_gap_eV": 1.9, "band_gap_with_spin_orbit_eV": 1.86, "magnetic_order": "none"}, "notes_on_the_results": {"notes": ["With 2% less and more volume (steps of 0.02 in ln V), and the shape and atoms relaxed, the pressure changes by +1.26 and −1.13 GPa, which is a bulk modulus of 59.7 GPa. Each 1% of volume changes a by 0.23%, b by 0.35% and c by 0.42%.", "The r²SCAN gap changes by +10 meV when squeezed and by −14 meV when stretched, so dE/d ln V is −0.60 eV and dE/dP is 10.1 meV per GPa.", "The gap stays direct, so the least direct gap has nearly the same slope.", "Its elastic constants didn't settle whether the structure is mechanically stable, and these results are for it with its symmetry kept.", "A slope of under 1 eV in the volume is within the method's error, so even its sign is unsure."]}, "run_times": {"this_property": ["r²SCAN relaxation in a fixed cell, 6 runs (12 atoms, 180 k-points): from 6 s (2 steps) to 17 s (4 steps) on 16 vCPUs, summing to 72 s.", "r²SCAN single point with band energies, 3 runs (12 atoms, 48 k-points, bands at 31 k-points): 17 to 21 s each on 4 vCPUs (Intel Xeon), summing to 59 s.", "Together these used 23 vCPU-minutes."]}}